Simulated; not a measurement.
{"formula": "PbF2", "space_group": "Fm-3m", "property": "the elastic constants, and the bulk, shear and Young's moduli", "method": {"name": "small strains, starting from the crystal as relaxed in revTPSS", "program": "VASP 6.6.1", "run_in": "revTPSS", "as_run": ["VASP strained the relaxed crystal, in revTPSS."], "in_general": "The cell is strained slightly along each independent direction, its atoms are relaxed, and the elastic constants are read from the stresses, in the ground state's own method and magnetic order. The moduli are Hill's means for a dense polycrystal at 0 K. They say how a perfect crystal gives at first, and nothing of when it yields or breaks. Our DFT code, VASP or ABINIT gives the forces and stresses, and our own scripts fit the constants to them. Outside our DFT code they also relax the atoms, and they correct VASP's stress for its cutoff."}, "notes": ["VASP strained the relaxed crystal, in revTPSS."], "structure": {"cell": {"a": 5.938}, "sites": [["Pb", "4a", 0, 0, 0], ["F", "8c", 0.25, 0.25, 0.25]], "relaxed_in": "revTPSS", "starting_structure": "a measured one from the Crystallography Open Database"}, "values": {"bulk_modulus_in_GPa": 72, "shear_modulus_in_GPa": 24, "Young's_modulus_in_GPa": 65}, "notes_on_the_results": {"notes": ["Elastic constants in GPa (atoms relaxed under strains of about 1%): C₁₁ = 108, C₁₂ = 54.3, C₄₄ = 22.4.", "A polycrystal, by Hill's mean: bulk modulus 72.0 GPa, shear modulus 24.0 GPa, Young's modulus 64.8 GPa, Poisson's ratio 0.35."]}, "run_times": {"this_calculation": ["The learned potential PET-OMat, finite-difference Hessian to precondition DFT's relaxation, 2 runs (3 atoms): 8 to 9 s each on 4 vCPUs (AMD EPYC).", "VASP, revTPSS relaxation in a fixed cell for the elastic constants, 2 runs (3 atoms, 7×7×7 k-mesh, 2 steps): 60 to 62 s each on 4 vCPUs (Intel Xeon).", "Together these used 9.3 vCPU-minutes."]}}